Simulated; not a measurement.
{"material": "P3₂21 SiO₂(01-11) on P-6m2 WN(0001)", "what": "A dielectric film's permittivity, and the inverse capacitance of its ideal interface, calculated in r²SCAN+rVV10", "check_against_measurements": "The interface capacitance from this method failed its check against measurements, so it is only an ideal, abrupt interface's and shouldn't be taken for a real device's. On six measured capacitors it did worse than guessing, being about 60 m²/F too low for two of amorphous Al₂O₃, for which sapphire stood in, and from 7 too low to 9 too high for the others. The permittivities were far better than guessing, but also missed the bars that were set beforehand: the static one through a few crystals with soft modes, and the electronic one narrowly.", "cell": {"method": "Both lattices are from r²SCAN+rVV10 in VASP, and the electrode is strained to fit the film. This is the pair's smallest fit, whose faces needn't be those that would grow. The learned potential PET-MAD, with D3's dispersion, relaxed 32 placings and chose the endings and how the two lie. r²SCAN+rVV10 in our DFT code then relaxed the stack to 0.01 eV/Å, within any symmetry that it nearly had, and with the electrode's last 3 Å held where that potential left it. The DFT runs have no spin. It wasn't searched for unstable modes, and nothing tests whether the two would react.", "film": {"bulk_lattice_lengths_A": [4.874, 4.874, 5.383], "atoms": 63, "thickness_between_outer_atoms_A": 21.4, "plane_at_the_interface_before_relaxing": "1 O"}, "electrode": {"bulk_lattice_lengths_A": [2.845, 2.845, 2.888], "atoms": 40, "thickness_between_outer_atoms_A": 10.1, "plane_at_the_interface_before_relaxing": "5 W", "strain_in_the_plane": "−1.1% and −3.8%"}, "shortest_distance_across": "1.95 Å, from the electrode's W to the film's O"}, "with_frozen_ions": {"method": "r²SCAN+rVV10, with electrons and then holes drawn in by a charged sheet over the film. The ions are frozen.", "program": "our DFT code", "no_value": "The gate changed the filling of the film's own levels by more than our limit, which is 2% of the added carriers, with both electrons and holes. That says nothing of a real stack's leakage, since this functional's gaps are too narrow and the levels may belong to the film's cut faces."}, "bulk_crystal": {"method": "The dielectric response of the film's bulk crystal in r²SCAN+rVV10, along the film's normal, at 0 K and in a fixed cell", "program": "our DFT code", "known_error": "Against measurements, the electronic value was 5% too high on average (41 crystals). The static one was a median of 5% off (43), but up to 60% too high where a mode is soft, and over three times too high in rutile.", "pressure_at_this_lattice_GPa": -0.2, "static_permittivity": 4.59, "electronic_permittivity": 2.44}, "structure": {"about": "As relaxed above. The first 63 atoms are the film's.", "cell_in_the_plane_A": [[4.874, 0.0], [2.437, 6.84]], "symbols": "O Si O O Si O O Si O O Si O O Si O O Si O O Si O O Si O O Si O O Si O O Si O O Si O O Si O O Si O O Si O O Si O O Si O O Si O O Si O O Si O O Si O N W N W N W N W N W N W N W N W N W N W N W N W N W N W N W N W N W N W N W N W", "positions_A": "3.67 1.28 39.36; 1.39 3.17 37.60; 4.25 6.11 38.69; 2.35 4.24 38.26; 2.77 0.58 38.36; 4.76 3.62 37.71; 1.67 1.63 37.56; 3.77 4.89 37.82; 3.52 -0.01 36.96; 3.56 5.29 36.24; 3.59 0.45 35.45; 1.71 3.46 35.64; 4.61 1.72 35.25; 2.61 4.81 35.06; 2.21 0.94 34.77; 6.50 5.99 34.58; 1.17 2.14 34.70; 3.46 4.34 33.78; 1.06 2.65 33.17; 3.59 4.79 32.23; 4.16 0.94 32.19; 4.59 6.06 32.05; 5.07 2.24 31.86; 2.15 5.20 31.65; 4.14 3.50 31.44; 6.04 6.46 31.45; 1.18 1.94 30.61; 5.97 6.78 29.86; 1.17 2.26 29.02; 4.15 5.22 28.85; 2.12 3.54 28.74; 5.07 6.51 28.55; 4.56 2.61 28.51; 1.70 0.95 28.25; 3.60 3.86 28.18; 6.02 6.27 27.27; 3.54 4.08 26.58; 6.04 6.48 25.66; 1.63 2.54 25.60; 4.56 0.87 25.25; 2.59 3.81 25.31; 4.55 6.81 25.12; 6.56 5.11 24.98; 1.17 1.23 24.77; 3.50 3.48 24.03; 1.26 1.56 23.17; 3.65 3.89 22.48; 4.26 0.04 22.35; 4.68 5.13 22.48; 5.15 1.32 21.90; 2.24 4.33 21.82; 4.21 2.61 21.68; 6.05 5.55 21.74; 1.07 1.08 20.49; 5.66 5.92 20.23; 1.12 1.16 18.87; 4.23 3.99 19.20; 2.06 2.40 18.33; 5.12 5.32 18.84; 4.46 1.42 18.30; 4.17 6.59 18.24; 3.68 2.96 18.02; 6.47 5.17 18.00; 2.62 6.55 6.00; 4.22 6.55 7.16; 2.59 6.55 8.68; 4.21 6.55 10.09; 2.62 6.55 11.54; 4.24 6.56 13.03; 2.61 6.52 14.53; 4.21 6.55 15.97; 5.06 5.18 6.00; 6.66 5.18 7.16; 5.03 5.18 8.68; 6.66 5.18 10.11; 5.05 5.19 11.56; 6.66 5.20 13.04; 5.08 5.22 14.47; 6.61 5.18 16.06; 5.06 2.45 6.00; 1.78 2.45 7.16; 5.03 2.45 8.68; 1.78 2.45 10.10; 5.05 2.44 11.56; 1.80 2.43 13.02; 5.08 2.41 14.46; 1.77 2.44 15.94; 2.62 3.81 6.00; 4.22 3.81 7.16; 2.59 3.81 8.68; 4.21 3.81 10.09; 2.61 3.81 11.55; 4.22 3.82 13.00; 2.56 3.82 14.44; 4.17 3.80 15.83; 2.62 1.08 6.00; 4.22 1.08 7.16; 2.59 1.08 8.68; 4.22 1.08 10.10; 2.61 1.07 11.54; 4.22 1.06 13.04; 2.63 1.07 14.51; 4.25 1.08 15.96"}, "run_times": ["structure search with the learned potential PET-MAD and D3 (103 atoms): 245 s on 16 vCPUs (Intel Xeon).", "r²SCAN+rVV10 relaxation of the stack in our DFT code (103 atoms): 1,035 s on 16 vCPUs (Intel Xeon).", "r²SCAN+rVV10 gating of the stack with frozen ions in our DFT code, 2 runs (103 atoms): 455 to 771 s each on 16 vCPUs (AMD EPYC, Intel Xeon).", "r²SCAN+rVV10 dielectric response of the bulk crystal in our DFT code (9 atoms): 28 s on 16 vCPUs (AMD EPYC)."]}